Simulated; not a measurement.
{"formula": "C7H3NO4Pb", "space_group": "P2_1/c", "property": "one free layer's structure and bands, and the energy to peel it off the crystal", "method": {"name": "r²SCAN+rVV10, with HSE06 for the gap that is marked so", "program": "dft", "known_error": "In our tests its exfoliation energies lay within the wide scatter of measurements for three crystals and 35% under the one measurement for a fourth, the gaps of 11 monolayers were on average a fifth narrower than tunnelling spectra give on a substrate (which itself narrows them), and the ionisation energies of three dichalcogenides were within 0.15 eV of the usual values on a substrate, so that with the narrow gaps their affinities came out 0.4 to 0.6 eV too large, while wide-gap BN's ionisation energy was 1.5 eV too small. Those tests were all without HSE06."}, "notes": ["X lies along the layer's a, and Y along its b.", "The layer's other figures leave out spin–orbit coupling.", "The shortest contact between the crystal's layers is H–H.", "The layer was relaxed with about 14 Å of vacuum between its images, keeping its symmetry, and wasn't tested for distortions or unstable vibrations. Its cell is converged to about 0.3% by its stress, with any steps made between relaxations in fixed cells.", "The space group and the ground state are the bulk crystal's, as are the sizes of the errors in the later notes, though their warnings about the method hold for the layer too.", "The remaining notes are on the crystal's structure and ground state.", "The gap in r²SCAN+rVV10 is typically 20 to 30% too narrow, by our tests."], "caution": "Some of these results are doubtful; see the notes after them.", "values": {"exfoliation_energy_meV_per_Å2": 16.3, "exfoliation_energy_meV_per_atom": 16, "layer_band_gap_eV": 3.17, "layer_gap_is_direct": null, "layer_least_direct_gap_eV": 3.23, "layer_least_direct_gap_at": "a point 0.6 of the way from Γ to X", "layer_band_gap_hse06_eV": 4.17, "layer_band_gap_with_spin_orbit_eV": 3.14, "layer_ionisation_energy_eV": 5.5, "layer_electron_affinity_eV": 2.33, "layer_magnetic_order": "none", "layer_thickness_between_outermost_nuclei_Å": 11.11, "layer_strain_when_freed_percent": {"least": 0.8, "greatest": 0.9}, "layer_spacing_in_the_crystal_Å": 11.53, "shortest_contact_between_layers_Å": 2.4}, "structure": {"free_layer": {"layer_group_in_its_standard_setting": "p2_1/b11", "cell": {"a": 4.474, "b": 14.212, "gamma": 90.0}, "columns": ["element", "x", "y", "height_Å"], "atoms": [["Pb", 0.043, 0.3602, -1.211], ["Pb", 0.457, 0.8602, -1.211], ["Pb", 0.543, 0.1398, 1.211], ["Pb", 0.957, 0.6398, 1.211], ["C", 0.6247, 0.1623, -4.714], ["C", 0.8753, 0.6623, -4.714], ["C", 0.7429, 0.0736, -4.49], ["C", 0.7571, 0.5736, -4.49], ["C", 0.691, 0.2344, -3.825], ["C", 0.809, 0.7344, -3.825], ["C", 0.5764, 0.5592, -3.376], ["C", 0.9236, 0.0592, -3.376], ["C", 0.0439, 0.9628, -3.078], ["C", 0.4561, 0.4628, -3.078], ["C", 0.5224, 0.6352, -2.529], ["C", 0.9776, 0.1352, -2.529], ["C", 0.1689, 0.1256, -1.3], ["C", 0.3311, 0.6256, -1.3], ["C", 0.6689, 0.3744, 1.3], ["C", 0.8311, 0.8744, 1.3], ["C", 0.0224, 0.8648, 2.529], ["C", 0.4776, 0.3648, 2.529], ["C", 0.5439, 0.5372, 3.078], ["C", 0.9561, 0.0372, 3.078], ["C", 0.0764, 0.9408, 3.376], ["C", 0.4236, 0.4408, 3.376], ["C", 0.191, 0.2656, 3.825], ["C", 0.309, 0.7656, 3.825], ["C", 0.2429, 0.4264, 4.49], ["C", 0.2571, 0.9264, 4.49], ["C", 0.1247, 0.3377, 4.714], ["C", 0.3753, 0.8377, 4.714], ["O", 0.2407, 0.4319, -3.724], ["O", 0.2593, 0.9319, -3.724], ["O", 0.5862, 0.4174, -2.144], ["O", 0.9138, 0.9174, -2.144], ["O", 0.1539, 0.5584, -1.191], ["O", 0.3461, 0.0584, -1.191], ["O", 0.1387, 0.1897, -0.416], ["O", 0.3613, 0.6897, -0.416], ["O", 0.6387, 0.3103, 0.416], ["O", 0.8613, 0.8103, 0.416], ["O", 0.6539, 0.9416, 1.191], ["O", 0.8461, 0.4416, 1.191], ["O", 0.0862, 0.0826, 2.144], ["O", 0.4138, 0.5826, 2.144], ["O", 0.7407, 0.0681, 3.724], ["O", 0.7593, 0.5681, 3.724], ["N", 0.6369, 0.7209, -2.753], ["N", 0.8631, 0.2209, -2.753], ["N", 0.1369, 0.7791, 2.753], ["N", 0.3631, 0.2791, 2.753], ["H", 0.0207, 0.6759, -5.557], ["H", 0.4793, 0.1759, -5.557], ["H", 0.6909, 0.0154, -5.146], ["H", 0.8091, 0.5154, -5.146], ["H", 0.6004, 0.3043, -3.959], ["H", 0.8996, 0.8043, -3.959], ["H", 0.1004, 0.1957, 3.959], ["H", 0.3996, 0.6957, 3.959], ["H", 0.1909, 0.4846, 5.146], ["H", 0.3091, 0.9846, 5.146], ["H", 0.5207, 0.8241, 5.557], ["H", 0.9793, 0.3241, 5.557]], "relaxed_in": "r²SCAN+rVV10"}, "bulk_crystal": {"cell": {"a": 11.535, "b": 4.436, "c": 14.106, "beta": 89.76}, "sites": [["Pb", "4e", 0.1066, 0.0257, 0.3588], ["C", "4e", 0.1123, 0.1556, 0.1237], ["C", "4e", 0.2223, 0.5241, 0.6326], ["C", "4e", 0.2716, 0.0666, 0.9603], ["C", "4e", 0.2986, 0.5583, 0.5565], ["C", "4e", 0.3398, 0.6975, 0.2312], ["C", "4e", 0.4002, 0.7204, 0.571], ["C", "4e", 0.4213, 0.6563, 0.1595], ["O", "4e", 0.0349, 0.1086, 0.1869], ["O", "4e", 0.1015, 0.1579, 0.5582], ["O", "4e", 0.1923, 0.5665, 0.4136], ["O", "4e", 0.3254, 0.21, 0.4303], ["N", "4e", 0.2426, 0.6451, 0.718], ["H", "4e", 0.3518, 0.6008, 0.301], ["H", "4e", 0.462, 0.7479, 0.014], ["H", "4e", 0.5002, 0.5316, 0.1727]], "relaxed_in": "r²SCAN+rVV10", "starting_structure": "a measured one from the Crystallography Open Database"}}, "ground_state": {"method": "r²SCAN+rVV10", "program": "dft", "energy_above_hull_meV_per_atom": 205, "magnetic_order": "none"}, "notes_on_the_results": {"notes": ["The layer's gap comes out indirect, with its valence top at a point 0.7 of the way from Γ to X and its conduction bottom at Γ, but by under 0.1 eV, too little for the method to settle.", "In HSE06, by the DFT code, at the same positions and without spin–orbit coupling, the layer's gap is 4.17 eV, direct or nearly so. The crystal's gap in HSE06 is 4.09 eV.", "In the DFT code's r²SCAN+rVV10, the layer's gap is 3.14 eV with spin–orbit coupling and 3.17 eV without."]}, "run_times": {"this_property": ["r²SCAN+rVV10 single point, 14 runs (64 atoms): from 9 s (30 k-points) to 21 s (10 k-points, cell with vacuum) on 16 vCPUs (AMD EPYC), summing to 3.1 min.", "r²SCAN+rVV10 relaxation in a fixed cell, 8 runs (64 atoms): from 20 s (30 k-points, 9 steps) to 48 s (10 k-points, cell with vacuum, 11 steps) on 16 vCPUs (AMD EPYC), summing to 5.2 min.", "r²SCAN+rVV10 single point with band energies, 4 runs (64 atoms, cell with vacuum): from 45 s (10 k-points, bands at 36 k-points) to 58 s (8 k-points, bands at 53 k-points) on 16 vCPUs (AMD EPYC), summing to 3.4 min.", "HSE06 single point with band energies, 2 runs (64 atoms): 27 s (10 k-points, bands at 2 k-points) and 63 s (4 k-points, bands at 3 k-points, cell with vacuum) on 32 vCPUs.", "r²SCAN+rVV10+SOC single point with band energies (64 atoms, 6 k-points, bands at 15 k-points, cell with vacuum): 65 s on 16 vCPUs (AMD EPYC).", "Together these used 4.2 vCPU-hours."]}}